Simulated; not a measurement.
{"fragment": "BH3", "formula": "BH3", "face": "Ir(100)", "about": "Part of a network of reactions for the thermal atomic layer deposition of Ir on itself. The slab was cut from the crystal at rev-vdW-DF2's lattice (a = 3.859 Å), and is 7.7 Å thick, with its lowest 60% of atoms held. In rev-vdW-DF2 its surface energy is 22% above that of the lowest face that was tried, (111). In rev-vdW-DF2's tests of this slab with Cl, CO and an adatom, a finer k-mesh than the energies' moved an energy of adsorption by up to 0.009 eV (0.5%), a wider cell (where the site was the same) by 0.02 eV (0.9%), and more held layers by 0.06 eV (3.3%), where the percentages are of those energies' mean size. This face is as it was cut. A real clean Ir(100) takes on a denser, nearly hexagonal top layer, which many adsorbates undo, and which wasn't calculated.", "method": "Plane-wave PAW DFT. rev-vdW-DF2 made the structures and vibrations, from starts that learned potentials proposed, and r²SCAN+rVV10, optB88-vdW and RPBE are single points on those structures. optB88-vdW is close kin to rev-vdW-DF2, so their agreement shows little, and RPBE has no dispersion, so it binds large fragments too weakly. A star marks what is adsorbed. Each fragment is alone in its cell on a clean face, where a film that grows is crowded and rough. Energies are electronic, with no zero-point energy unless they say so. The slab is Ir80, with its lowest 48 atoms held, in a cell of 1.19 nm² by 22.5 Å, with a dipole correction. Its k-mesh is 2×2 shifted for structures and 3×3 shifted for energies, which are extrapolated from a Gaussian smearing of 0.2 eV. Each energy had a search for lower electronic states. rev-vdW-DF2's also tested for a magnet, and the other methods have spin only where it found one. Free molecules and solids were relaxed in rev-vdW-DF2 too, in cells and meshes of their own, and each method has one cutoff for them and the slab. Atoms count as bonded within 1.22 times the sum of their covalent radii plus 0.1 Å, and hollows of different stacking aren't told apart. Wavenumbers are with the slab held still, so by the reduced mass the stretch of a bond to one of its atoms is too low, by up to about half where that atom is much the lighter.", "search": "The learned potential PET-MAD relaxed 32 starts, which were made by docking it at random sites. Another learned potential relaxed 96 more starts. DFT relaxed 2 of the proposed structures.", "known_errors": ["Against 9 binding energies of H, O and small molecules on Ru, Rh and Ir, derived from measurements, the mean absolute error was 0.33 eV (29% of the mean size) in rev-vdW-DF2, 0.49 (43%) in r²SCAN+rVV10, 0.33 (29%) in optB88-vdW and 0.29 (25%) in RPBE. In rev-vdW-DF2, all of them were too strong. RPBE's error is mostly that of NH₃ and two alkanes, which it binds too weakly or not at all. In rev-vdW-DF2, 7 differences between them of over 0.2 eV (0.61 on average) were 25% off, and 100% had the right sign. So rev-vdW-DF2 missed our pass mark (0.2 eV and 25%, with differences under 50% off and 85% right in sign). Trends between faces are barely tested. No measured case had a halogen, a precursor or a large ligand, or was on Mo or a compound.", "A random 75 early fragments were searched again, about three times as hard and from another seed. In rev-vdW-DF2 that found a state over 0.1 eV lower (3% of a mean formation energy) in 6 of them, by at most 0.8 eV. The larger ones among them had had about 50 to 65 starts on PET-MAD, where later ones have 112."], "first_starts_that_became_something_else_on_PET-MAD": {"BH* + 2 H*": 24, "B* + 3 H*": 8}, "outcome": "No minimum was found in which it stays whole. In rev-vdW-DF2 the lowest of its starts relaxed to B* + 3 H*.", "run_times": ["a search for a fragment's poses with the learned potential PET-MAD (84 atoms): 131 s on 16 vCPUs (AMD EPYC).", "relaxations with a learned potential, and not DFT (84 atoms): 13 s on one shared H100.", "rev-vdW-DF2 relaxation of a slab, 3 runs (80 to 84 atoms): 58 to 191 s each on 16 vCPUs (AMD EPYC, Intel Xeon).", "rev-vdW-DF2 single point on a slab, with a search for lower electronic states, 2 runs (80 atoms): 42 to 414 s each on 16 vCPUs (AMD EPYC).", "r²SCAN+rVV10 single point on a slab, with a search for lower electronic states (80 atoms): 184 s on 16 vCPUs (AMD EPYC).", "optB88-vdW single point on a slab, with a search for lower electronic states (80 atoms): 99 s on 16 vCPUs (Intel Xeon).", "RPBE single point on a slab, with a search for lower electronic states (80 atoms): 84 s on 16 vCPUs (Intel Xeon)."]}